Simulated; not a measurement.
{"formula": "TlMnSbTe3", "space_group": "P2_1/m", "property": "magnetic ground state among collinear orders", "method": {"name": "r²SCAN+rVV10", "program": "dft", "known_error": "On insulators without a U in our tests, it told rightly whether a magnet has a net moment or is an antiferromagnet in 124 of 135, missed measured ordered moments by 0.4 μB on average, and gave an order to 9 of 22 that really have none. Its competing phases and elements may have used any of our builds. Put on one zero, their energies agreed within 0.13 meV per atom in nine of ten, but about one magnetic run in fifty ended in another state."}, "notes": ["The moments are spins alone, and a site's is that within a sphere whose radius is about 0.4 of its atom's shortest bond.", "The values with spin–orbit coupling rest on a further run, with no atom moved and the spins started along c. All the others leave it out.", "Without a U, the gap in r²SCAN+rVV10 of a compound with moments on an open d shell can be several times too narrow.", "With spin–orbit coupling a gap in r²SCAN+rVV10 is usually too narrow, so it needn't be nearer the real one than the gap without."], "caution": "Some of these results are doubtful; see the notes after them.", "values": {"magnetic_order": "antiferromagnetic", "kind_of_order_is_decided_in_this_method": true, "net_moment_μB_per_formula_unit": 0.0, "site_moments_μB": {"Mn": [4.26, -4.26]}, "with_spin_orbit": {"sizes_of_spin_moments_μB": {"Mn": 4.26}}, "without_it_on_the_same_k_points": {"sizes_of_spin_moments_μB": {"Mn": 4.26}}, "list_of_orders": [{"order": "the ground state's order (spins opposed in all of the Mn–Mn pairs at 3.19 Å, none at 8.66 Å and all at 8.73 Å)", "energy_meV_per_magnetic_atom": -147}, {"order": "spins opposed in all of the Mn–Mn pairs at 3.19 Å, all at 8.66 Å and all at 8.73 Å", "energy_meV_per_magnetic_atom": -147}, {"order": "spins opposed in all of the Mn–Mn pairs at 3.19 Å, all at 8.66 Å and none at 8.73 Å", "energy_meV_per_magnetic_atom": -146}, {"order": "spins opposed in all of the Mn–Mn pairs at 3.19 Å, none at 8.66 Å and none at 8.73 Å", "energy_meV_per_magnetic_atom": -146}, {"order": "parallel spins", "energy_meV_per_magnetic_atom": 0}]}, "structure": {"cell": {"a": 9.234, "b": 4.422, "c": 9.994, "beta": 103.56}, "sites": [["Tl", "2e", 0.1894, 0.25, 0.2313], ["Mn", "2e", 0.0766, 0.25, 0.5962], ["Sb", "2e", 0.6681, 0.25, 0.127], ["Te", "2e", 0.1055, 0.25, 0.8749], ["Te", "2e", 0.5572, 0.25, 0.8325], ["Te", "2e", 0.781, 0.25, 0.4738]], "relaxed_in": "r²SCAN+rVV10", "starting_structure": "a calculated one from the Alexandria database"}, "ground_state": {"method": "r²SCAN+rVV10", "program": "dft", "energy_above_hull_meV_per_atom": 15}, "notes_on_the_results": {"notes": ["By their coarse meshes of k-points, the list's energies can be several meV off.", "Spins are opposed in all of the Mn–Mn pairs at 3.05 Å and in none at 4.42 Å. The spins form (102) layers 1.8 to 2.1 Å apart, two up and two down.", "This is the lowest state found from nine collinear starts. The list's distances and energies, per Mn, are from rougher runs with fewer k-points, on the structure relaxed from parallel spins. With the two compared states relaxed and with the full k-points, this state lies 170 meV per Mn below parallel spins. The list leaves out further states, from −110 up.", "The ground state's band edges weren't searched for again with spin–orbit coupling, so its gap with that may be too wide."]}}